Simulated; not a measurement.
{"property": "adsorption energy", "adsorbate": "Cl", "adsorbate_name": "chlorine atom", "adsorbate_formula": "Cl", "surface": "bare WC(0001), ending in W", "series": ["Adsorption of single atoms on bare WC(0001), ending in W, changing the element", "Adsorption of Cl on the bare close-packed faces of TiN, TaN and WC, changing the compound"], "definition": "The energy of the slab with one adsorbate, less those of the relaxed clean slab and the free adsorbate, so that a negative one means binding. It has no zero-point, thermal or spin–orbit term.", "method": "Plane-wave PAW DFT, with a dipole correction and Gaussian smearing of 0.2 eV, extrapolated to none. r²SCAN+rVV10 relaxed the slabs at a cutoff of 570 eV with a shifted 2×2 mesh, and their energies are single points with a Γ-centred 3×3 mesh. rev-vdW-DF2, vdW-DF2 and RPBE each relaxed the lowest structure and its references again, with no search of its own (so a looser form may be lower in it) and with the slab scaled to its own lattice, at 510 eV (570 for vdW-DF2). The free adsorbate is in a box, at Γ with 0.01 eV of smearing. The DFT code's cutoffs are the middle of a smooth edge, and its single points have its search for lower electronic states. The slab's runs have no spin, and that with the adsorbate was tested for a magnetic state.", "slab": "The slab was cut from the bulk crystal, with 7 atomic layers, and W outermost on both sides. The lowest 3 are held at the bulk's places. Its cell has 48 W and 36 C, and one adsorbate on one side, which is 1.14 per nm².", "search": "The learned potential PET-MAD with D3 and another learned potential proposed poses from 128 starts and 8 further moves. DFT took a few steps in 2 trials, and went on to relax 2. The search didn't look for reactions with the surface or for sites beneath it, which may lie lower. Starts were put in contact, so a barrier may lie between the gas and a structure here.", "known_errors": "Against 5 measured energies of small molecules on RuO₂, IrO₂ and TiN, r²SCAN+rVV10 failed our check. It missed them by 0.47 eV on average (41% of their mean), mostly binding too strongly. The other methods' errors in the energies were 31% in rev-vdW-DF2, 17% in vdW-DF2 and 36% in RPBE. None of those adsorbates had Cl. Against the RPA on its own structures, on Cu, Ru, Mo and TiN, r²SCAN+rVV10 bound molecules more strongly by 0.42 eV on average (44%, in 38 cases), and atoms and radicals by 0.45 eV (12%, in 17). rev-vdW-DF2 did so by 21% and 13%. In 70 random cases, two searches that were at least as thorough as this one differed by over 0.05 eV in five (by up to 1.2 eV, or about 50%), and in a sixth only one of them found a minimum with the molecule whole. So a lower structure is missed in a few per cent or more. In 25 cases, 1.3 to 2 times the area moved the energy by 0.02 eV on average (1%), and 0.19 at most. On ten metallic faces two more held layers moved CO's and O's energies by 0.06 eV on average (2%), and by 0.13 at most.", "adsorption_energy_eV": {"r²SCAN+rVV10": -4.81, "rev-vdW-DF2": -4.62, "vdW-DF2": -3.95, "RPBE": -4.0}, "the_same_from_half_of_Cl2_eV": {"r²SCAN+rVV10": -3.5, "rev-vdW-DF2": -3.21, "vdW-DF2": -2.81, "RPBE": -2.71}, "in_r²SCAN+rVV10": {"geometry": {"about": "A bond here is a distance within 0.4 Å of the sum of two covalent radii, or 0.3 Å with H.", "binding": "It is bonded to 3 W of the surface, in a hollow with an atom of the next layer beneath it.", "bonds_to_the_surface": {"adsorbate Cl to surface W (which had 3 C among its neighbours)": {"ang": [2.49, 2.49, 2.5], "bond_index_ICOBI": [0.39, 0.39, 0.39]}}, "height_of_its_lowest_Cl_over_the_outermost_W_ang": 1.8, "largest_move_in_the_slab_but_for_H_ang": {"W": 0.07}, "shortest_distance_to_its_periodic_images_ang": 10.07}, "parts_of_the_energy_eV": {"straining_the_slab": 0.13, "joining_the_two_in_those_shapes": -4.94}, "rVV10's_term_within_the_whole_eV": -0.21, "bader_charges_e": {"net_on_the_adsorbate's_atoms": -0.63, "at_its_closest_bonds_before_and_after": {"surface W (which had 3 C among its neighbours)": [0.72, 0.88]}}, "work_function_clean_and_covered_eV": [5.17, 4.83], "d_band_centre_of_the_clean_site_from_the_fermi_level_eV": {"W": 0.42}, "moments_muB": {"free_adsorbate": 1.0, "clean_slab": 0.0, "slab_with_the_adsorbate": 0.0, "of_which_on_the_adsorbate_by_hirshfeld": 0.0}, "vibrations": {"about": "Harmonic and unscaled. The slab is fixed but for atoms bonded to the adsorbate (unless 6.5 or more times as heavy as their partner), so some modes are partly the slab's. The zero-point change is with all of it fixed. The adsorbed list has only modes with over 12% of their kinetic energy on the adsorbate. Modes against the surface are rough, and those under 100 cm⁻¹ aren't listed.", "adsorbed_per_cm": [301], "change_of_zero_point_energy_on_adsorption_eV": 0.04}, "other_relaxed_structures": [{"binding": "It is bonded to 3 W of the surface, in a hollow with no atom of the next layer beneath it.", "closest_bonds": ["adsorbate Cl to surface W (which had 3 C among its neighbours), 2.54 Å", "adsorbate Cl to surface W (which had 3 C among its neighbours), 2.54 Å"], "energy_from_the_same_zero_eV": -4.45}], "structure": {"about": "In Å, from the slab's nearest atom, with z along the outward normal.", "cell_ang": [[10.071, 0.0, 0.0], [-5.035, 8.721, 0.0], [0.0, 0.0, 25.0]], "adsorbate": ["Cl 1.74 -0.01 1.78"], "nearest_atoms_of_the_slab": ["W 0.00 0.00 0.00", "W 2.61 -1.51 0.00", "W 2.61 1.50 0.00", "C 1.74 0.00 -1.34", "W 0.05 -2.93 -0.02", "W 5.12 0.00 -0.03", "W 0.05 2.93 -0.03", "C 1.74 -2.91 -1.38", "C -0.78 -1.46 -1.38", "C 4.26 -1.46 -1.38"]}}, "as_the_other_functionals_relaxed_it": {"rev-vdW-DF2": {"lattice_longer_by_percent": 0.3, "bond_from_its_Cl_to_W_ang": 2.5}, "vdW-DF2": {"lattice_longer_by_percent": 2.4, "bond_from_its_Cl_to_W_ang": 2.58}, "RPBE": {"lattice_longer_by_percent": 0.9, "bond_from_its_Cl_to_W_ang": 2.52}}, "orbital_levels_from_the_vacuum_eV": {"about": "An empty level within 1.2 eV of the vacuum is left out.", "r²SCAN+rVV10": {"free_adsorbate": {"highest_filled": -8.41, "lowest_empty": -7.13}}}, "runs_below": "They are those on the slab with its adsorbate, and any that ran out of memory. The references' had like inputs, and are left out with their warnings. The first steps were stopped after six on purpose, which the DFT code can call a failure.", "run_times": ["relaxations with a learned potential, and not DFT (85 atoms): 5 s on one shared H100.", "search for poses with the learned potential PET-MAD-S 1.6.0 and D3 (85 atoms): 233 s on 16 vCPUs (Intel Xeon).", "r²SCAN+rVV10 first steps from several poses in the DFT code (85 atoms): 127 s on 8 vCPUs (AMD EPYC).", "r²SCAN+rVV10 forces at displaced structures, for vibrations, in the DFT code (85 atoms): 836 s on 8 vCPUs (AMD EPYC).", "r²SCAN+rVV10 single point (85 atoms): 509 s on 16 vCPUs (AMD EPYC).", "r²SCAN+rVV10 single point (85 atoms): 210 s on 8 vCPUs (AMD EPYC).", "rev-vdW-DF2 relaxation (85 atoms): 82 s on 8 vCPUs (AMD EPYC).", "rev-vdW-DF2 single point (85 atoms): 49 s on 8 vCPUs (AMD EPYC).", "vdW-DF2 relaxation (85 atoms): 110 s on 8 vCPUs (Intel Xeon).", "vdW-DF2 single point (85 atoms): 66 s on 8 vCPUs (AMD EPYC).", "RPBE relaxation (85 atoms): 111 s on 8 vCPUs (Intel Xeon).", "RPBE single point (85 atoms): 62 s on 8 vCPUs (AMD EPYC)."]}